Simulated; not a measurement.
{"formula": "SrRhBN", "space_group": "P4/nmm", "property": "plasma frequency and Fermi velocity", "method": {"name": "r²SCAN", "program": "The DFT code and BoltzTraP2 26.3.1", "known_error": "In our tests on 28 metals, its plasma frequencies missed the measured ones by 13% in the median and were mostly too high, most of all in the magnets Fe and FeSn, at 1.7 and 2.6 times the measured."}, "notes": ["BoltzTraP2 interpolated the bands from 1092 irreducible k-points. The sums over the Fermi surface are at 300 K, without spin–orbit coupling. The plasma frequency is Drude's, unscreened. All electrons are taken to have one mean free path λ, which isn't calculated. Correlations that make electrons heavier are left out."], "values": {"plasma_frequency_eV": 4.43, "rms_fermi_velocity_1e5_m_per_s": 6.53, "resistivity_times_mean_free_path_1e-16_ohm_m2": 17.8, "lowest_plasma_frequency_eV": 0.58, "highest_plasma_frequency_eV": 5.41, "resistivity_times_mean_free_path_along_best_axis_1e-16_ohm_m2": 12.0, "resistivity_times_mean_free_path_along_worst_axis_1e-16_ohm_m2": 895}, "structure": {"origin_choice": 2, "cell": {"a": 3.782, "c": 7.959}, "sites": [["Sr", "2c", 0.25, 0.25, 0.3368], ["Rh", "2a", 0.75, 0.25, 0], ["B", "2c", 0.25, 0.25, 0.841], ["N", "2c", 0.25, 0.25, 0.6678]], "relaxed_in": "r²SCAN", "starting_structure": "a calculated one from the Alexandria database"}, "ground_state": {"method": "r²SCAN", "program": "dft", "energy_above_hull_meV_per_atom": 28, "magnetic_order": "none"}, "notes_on_the_results": {"notes": ["The plasma frequency is 5.41 eV in the ab plane and 0.58 along c, with a root mean square of 4.43. On their own k-mesh, these sums have 0.25 states per eV and atom at the Fermi level.", "The resistivity times λ is 12.0 × 10⁻¹⁶ Ω m² in the ab plane and 895 along c, with a harmonic mean of 17.8."]}, "run_times": {"this_property": ["r²SCAN single point with band energies, 2 runs (8 atoms, 384 k-points): 13 s (bands at 72 k-points) and 13 s (bands at 175 k-points) on 4 vCPUs (AMD EPYC).", "r²SCAN single point with band energies, 5 runs (8 atoms, 384 k-points): from 8 s (bands at 320 k-points) to 12 s (bands at 1,092 k-points) on 16 vCPUs (AMD EPYC), summing to 48 s.", "BoltzTraP2, band interpolation and Boltzmann transport, 4 runs (8 atoms, 5 bands): from 6 s (175 irreducible k-points) to 15 s (1,092 irreducible k-points) on 4 vCPUs (AMD EPYC), summing to 34 s.", "Together these used 17 vCPU-minutes."]}}